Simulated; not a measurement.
{"fragment": "Rh(CH3CH(CH2)CH3)(CO)2", "formula": "RhC6H9O2", "abbreviations": {"CH3CH(CH2)CH3": "isobutyl, C4H9"}, "face": "RhAl(110)", "about": "Part of a network of reactions for the thermal atomic layer deposition of RhAl on itself. The slab was cut from the crystal at rev-vdW-DF2's lattice (a = 2.990 Å), and is 6.4 Å thick, with its lowest 50% of atoms held and Al and Rh outermost. In rev-vdW-DF2 it had the lowest surface energy of 8 endings of 5 low-index faces that aren't polar, each in its smallest cell, at chemical potentials midway between those of the film's equilibria with its two neighbouring solids. In rev-vdW-DF2's tests of this slab with Cl, CO and an adatom, a finer k-mesh than the energies' moved an energy of adsorption by up to 0.04 eV (2.3%), a wider cell (where the site was the same) by 0.009 eV (0.5%), and more held layers by 0.06 eV (3.7%), where the percentages are of those energies' mean size.", "method": "Plane-wave PAW DFT. rev-vdW-DF2 made the structures and vibrations, from starts that learned potentials proposed, and r²SCAN+rVV10, optB88-vdW and RPBE are single points on those structures. optB88-vdW is close kin to rev-vdW-DF2, so their agreement shows little, and RPBE has no dispersion, so it binds large fragments too weakly. A star marks what is adsorbed. Each fragment is alone in its cell on a clean face, where a film that grows is crowded and rough. Energies are electronic, with no zero-point energy unless they say so. The slab is Al32Rh32, with its lowest 32 atoms held, in a cell of 1.01 nm² by 25 Å, with a dipole correction. Its k-mesh is 2×2 shifted for structures and 3×3 for energies, which are extrapolated from a Gaussian smearing of 0.2 eV. Each energy had a search for lower electronic states. rev-vdW-DF2's also tested for a magnet, and the other methods have spin only where it found one. Free molecules and solids were relaxed in rev-vdW-DF2 too, in cells and meshes of their own, and each method has one cutoff for them and the slab. Atoms count as bonded within 1.22 times the sum of their covalent radii plus 0.1 Å, and hollows of different stacking aren't told apart. Wavenumbers are with the slab held still, so by the reduced mass the stretch of a bond to one of its atoms is too low, by up to about half where that atom is much the lighter.", "search": "The learned potential PET-MAD relaxed 112 starts, which were made by docking it at random sites. It then tried 96 changes to the lowest. Another learned potential relaxed 144 more starts. DFT relaxed 5 of the proposed structures.", "known_errors": ["Against 9 binding energies of H, O and small molecules on Ru, Rh and Ir, derived from measurements, the mean absolute error was 0.33 eV (29% of the mean size) in rev-vdW-DF2, 0.49 (43%) in r²SCAN+rVV10, 0.33 (29%) in optB88-vdW and 0.29 (25%) in RPBE. In rev-vdW-DF2, all of them were too strong. RPBE's error is mostly that of NH₃ and two alkanes, which it binds too weakly or not at all. In rev-vdW-DF2, 7 differences between them of over 0.2 eV (0.61 on average) were 25% off, and 100% had the right sign. So rev-vdW-DF2 missed our pass mark (0.2 eV and 25%, with differences under 50% off and 85% right in sign). Trends between faces are barely tested. No measured case had a halogen, a precursor or a large ligand, or was on Mo or a compound.", "In all 26 whole reactions that were checked against tabulated enthalpies (of metal halides, carbonyls and RuO₄), all four methods put the way from the gaseous precursor to the film too far uphill, by a mean 1.6 to 1.9 eV a molecule (47% to 57% of the mean size). Their spread doesn't show this error, and how it's shared among the steps is unknown.", "A random 75 early fragments were searched again, about three times as hard and from another seed. In rev-vdW-DF2 that found a state over 0.1 eV lower (3% of a mean formation energy) in 6 of them, by at most 0.8 eV. The larger ones among them had had about 50 to 65 starts on PET-MAD, where later ones have 112."], "first_starts_that_became_something_else_on_PET-MAD": {"Rh(CH3CH(CH2)CH3)(CO)* + CO*": 3}, "formation_energy_eV": {"reaction": "Rh(solid) + 6 CH4(g) + 2 H2O(g) → Rh(CH3CH(CH2)CH3)(CO)2* + 9.5 H2(g)", "rev-vdW-DF2": 4.77, "r²SCAN+rVV10": 5.38, "optB88-vdW": 4.52, "RPBE": 6.78, "range": "2.26 eV, 42% of their mean size (0.86 eV without RPBE)", "signs": "agree"}, "in_rev-vdW-DF2": {"bonded": "Rh to 2 Al and 2 Rh; C to 1 Rh (×2)", "bonds_to_the_slab_Å": {"Rh1–Al(s)": [2.39, 2.5], "Rh1–Rh(s)": [2.8, 2.8], "C15–Rh(s)": [2.1], "C17–Rh(s)": [2.1]}, "own_bonds_Å": {"Rh1–C2": 2.18, "C2–C5": 1.52, "C5–C7": 1.53, "C5–C11": 1.53, "Rh1–C15": 2.0, "C15–O16": 1.18, "Rh1–C17": 2.0, "C17–O18": 1.18}, "bader_charge_e": -1.05, "bader_charges_e": {"Rh1": -0.41, "C2": -0.13, "C5": 0.07, "C7": 0.01, "C11": 0.01, "C15": 0.82, "O16": -1.1, "C17": 0.82, "O18": -1.1}, "work_function_eV": {"clean": 5.05, "with_it": 5.02}, "d_band_centre_of_the_bonded_atoms_when_clean_eV": -1.61, "largest_move_of_a_slab_atom_Å": 0.16, "wavenumbers_cm-1": "37 42 53 63 90 101 111 166 175 178 213 222 258 267 326 359 365 371 380 392 403 421 443 528 769 781 891 940 941 983 1004 1115 1166 1167 1246 1280 1334 1351 1415 1419 1424 1430 1446 1809 1839 2811 2840 2855 2965 2968 2986 3007 3008 3046", "poses_and_their_eV_above_it_on_the_structures_mesh": [["Rh to 2 Al and 2 Rh; C to 1 Rh (×2)", 0.0], ["Rh to 2 Al and 2 Rh; C to 1 Rh (×2)", 0.02], ["Rh to 1 Al and 2 Rh; C to 1 Rh (×2)", 0.43]], "structure_Å": "Rh1 0.00 0.00 1.74; C2 -0.38 -0.51 3.83; H3 -0.83 0.39 4.27; H4 0.61 -0.67 4.27; C5 -1.28 -1.72 4.03; H6 -1.36 -1.81 5.13; C7 -2.71 -1.54 3.52; H8 -3.17 -0.61 3.91; H9 -2.73 -1.47 2.41; H10 -3.35 -2.39 3.80; C11 -0.67 -3.04 3.54; H12 -0.57 -3.05 2.43; H13 0.34 -3.20 3.96; H14 -1.30 -3.90 3.82; C15 1.68 -1.05 2.04; O16 2.42 -1.46 2.86; C17 -1.53 1.27 2.03; O18 -2.13 1.85 2.85; Al(s) 1.00 1.41 -0.06; Al(s) -0.87 -1.24 -0.11; Rh(s) -1.68 1.32 -0.07; Rh(s) 1.81 -1.15 -0.06"}, "run_times": ["a search for a fragment's poses with the learned potential PET-MAD (82 atoms): 782 s on 16 vCPUs (Intel Xeon).", "relaxations with a learned potential, and not DFT (82 atoms): 30 s on one shared H100.", "rev-vdW-DF2 relaxation of a slab, 6 runs (64 to 82 atoms): 21 to 605 s each on 16 vCPUs (AMD EPYC, Intel Xeon).", "rev-vdW-DF2 single point on a slab, with a search for lower electronic states, 3 runs (64 to 82 atoms): 12 to 176 s each on 16 vCPUs (AMD EPYC).", "r²SCAN+rVV10 single point on a slab, with a search for lower electronic states, 2 runs (64 to 82 atoms): 72 to 337 s each on 16 vCPUs (AMD EPYC, Intel Xeon).", "optB88-vdW single point on a slab, with a search for lower electronic states, 2 runs (64 to 82 atoms): 21 to 153 s each on 16 vCPUs (AMD EPYC, Intel Xeon).", "RPBE single point on a slab, with a search for lower electronic states, 2 runs (64 to 82 atoms): 18 to 34 s each on 16 vCPUs (AMD EPYC).", "rev-vdW-DF2 force constants of an adsorbate by finite differences in the DFT code, 3 runs (82 atoms): 455 to 1,537 s each on 16 vCPUs (AMD EPYC, Intel Xeon)."]}